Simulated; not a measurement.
{"formula": "LiYP4O12", "space_group": "C2/c", "property": "infrared spectrum", "method": {"name": "r²SCAN, from the harmonic vibrations at Γ and the Born charges", "program": "dft", "known_error": "In our tests of r²SCAN on 200 measured infrared and Raman lines of 41 crystals, half of the frequencies were within 1.6% and nine in ten within 7%, soft ones worst, but no intensity was compared with a measurement."}, "notes": ["By symmetry, the optical modes are 26Ag + 28Bg, seen in Raman spectra alone; and 25Au + 26Bu, seen in infrared spectra alone.", "Only a few kinds of bond are examined in naming a mode's motion, so it may also stretch others.", "The lines are at their harmonic, transverse frequencies. Stability away from Γ wasn't calculated. Intensities are areas, averaged over directions and for a mole of the formula as it's written. A relative one has the largest as 100, and is null where symmetry forbids the line. Brackets give the direction of the field that is absorbed. Only the main shares of the kinetic energy are given.", "The remaining notes are on the crystal's structure and ground state.", "The gap in r²SCAN is typically 20 to 30% too narrow, by our tests."], "caution": "Some of these results are doubtful; see the notes after them.", "values": {"infrared_active_lines": 51, "strongest_line_cm-1": 1037, "its_intensity_km_per_mol": 2807, "total_intensity_km_per_mol": 13488, "highest_polar_longitudinal_frequency_cm-1": 1338, "lines": [{"frequency_cm-1": 82, "symmetry": "Bg", "relative_intensity": null, "raman_active": true, "kinetic_energy": "Y 41%, O 40%, P 18%"}, {"frequency_cm-1": 83, "symmetry": "Ag", "relative_intensity": null, "raman_active": true, "kinetic_energy": "O 53%, P 29%, Y 17%"}, {"frequency_cm-1": 94, "symmetry": "Bg", "relative_intensity": null, "raman_active": true, "kinetic_energy": "O 71%, P 25%"}, {"frequency_cm-1": 102, "symmetry": "Bu (⊥ b)", "relative_intensity": 0, "raman_active": false, "kinetic_energy": "O 82%"}, {"frequency_cm-1": 121, "symmetry": "Ag", "relative_intensity": null, "raman_active": true, "kinetic_energy": "O 75%, P 24%"}, {"frequency_cm-1": 122, "symmetry": "Bg", "relative_intensity": null, "raman_active": true, "kinetic_energy": "O 81%"}, {"frequency_cm-1": 128, "symmetry": "Bg", "relative_intensity": null, "raman_active": true, "kinetic_energy": "O 60%, P 22%, Y 18%"}, {"frequency_cm-1": 133, "symmetry": "Au (∥ b)", "relative_intensity": 0, "raman_active": false, "kinetic_energy": "O 71%, P 21%"}, {"frequency_cm-1": 136, "symmetry": "Bu (⊥ b)", "relative_intensity": 1, "raman_active": false, "kinetic_energy": "O 81%"}, {"frequency_cm-1": 139, "symmetry": "Bg", "relative_intensity": null, "raman_active": true, "kinetic_energy": "O 54%, P 24%, Y 20%"}, {"frequency_cm-1": 141, "symmetry": "Ag", "relative_intensity": null, "raman_active": true, "kinetic_energy": "Y 46%, O 36%, P 16%"}, {"frequency_cm-1": 152, "symmetry": "Bu (⊥ b)", "relative_intensity": 0, "raman_active": false, "kinetic_energy": "O 72%, P 23%"}, {"frequency_cm-1": 152, "symmetry": "Ag", "relative_intensity": null, "raman_active": true, "kinetic_energy": "O 67%, Y 19%"}, {"frequency_cm-1": 164, "symmetry": "Au (∥ b)", "relative_intensity": 3, "raman_active": false, "kinetic_energy": "Y 41%, O 37%, P 22%"}, {"frequency_cm-1": 169, "symmetry": "Au (∥ b)", "relative_intensity": 4, "raman_active": false, "kinetic_energy": "O 62%, Y 21%, P 17%"}, {"frequency_cm-1": 171, "symmetry": "Bg", "relative_intensity": null, "raman_active": true, "kinetic_energy": "O 61%, P 20%, Y 17%"}, {"frequency_cm-1": 181, "symmetry": "Au (∥ b)", "relative_intensity": 0, "raman_active": false, "kinetic_energy": "O 82%, P 15%"}, {"frequency_cm-1": 188, "symmetry": "Bu (⊥ b)", "relative_intensity": 6, "raman_active": false, "kinetic_energy": "O 46%, Y 44%"}, {"frequency_cm-1": 192, "symmetry": "Ag", "relative_intensity": null, "raman_active": true, "kinetic_energy": "O 63%, P 34%"}, {"frequency_cm-1": 199, "symmetry": "Bg", "relative_intensity": null, "raman_active": true, "kinetic_energy": "Y 43%, O 42%"}, {"frequency_cm-1": 200, "symmetry": "Bu (⊥ b)", "relative_intensity": 5, "raman_active": false, "kinetic_energy": "Y 56%, O 33%"}, {"frequency_cm-1": 201, "symmetry": "Au (∥ b)", "relative_intensity": 0, "raman_active": false, "kinetic_energy": "O 77%, P 20%"}, {"frequency_cm-1": 202, "symmetry": "Ag", "relative_intensity": null, "raman_active": true, "kinetic_energy": "O 78%"}, {"frequency_cm-1": 205, "symmetry": "Bu (⊥ b)", "relative_intensity": 0, "raman_active": false, "kinetic_energy": "O 62%, Y 23%"}, {"frequency_cm-1": 226, "symmetry": "Ag", "relative_intensity": null, "raman_active": true, "kinetic_energy": "O 87%"}, {"frequency_cm-1": 227, "symmetry": "Au (∥ b)", "relative_intensity": 0, "raman_active": false, "kinetic_energy": "O 86%"}, {"frequency_cm-1": 229, "symmetry": "Bg", "relative_intensity": null, "raman_active": true, "kinetic_energy": "O 58%, Y 29%"}, {"frequency_cm-1": 266, "symmetry": "Bg", "relative_intensity": null, "raman_active": true, "kinetic_energy": "O 73%"}, {"frequency_cm-1": 283, "symmetry": "Bu (⊥ b)", "relative_intensity": 6, "raman_active": false, "kinetic_energy": "O 73%"}, {"frequency_cm-1": 284, "symmetry": "Ag", "relative_intensity": null, "raman_active": true, "kinetic_energy": "O 88%"}, {"frequency_cm-1": 287, "symmetry": "Au (∥ b)", "relative_intensity": 0, "raman_active": false, "kinetic_energy": "O 88%"}, {"frequency_cm-1": 308, "symmetry": "Bu (⊥ b)", "relative_intensity": 6, "raman_active": false, "kinetic_energy": "O 84%"}, {"frequency_cm-1": 312, "symmetry": "Bg", "relative_intensity": null, "raman_active": true, "kinetic_energy": "O 69%, Li 25%"}, {"frequency_cm-1": 316, "symmetry": "Bg", "relative_intensity": null, "raman_active": true, "kinetic_energy": "O 77%"}, {"frequency_cm-1": 320, "symmetry": "Ag", "relative_intensity": null, "raman_active": true, "kinetic_energy": "O 83%"}, {"frequency_cm-1": 324, "symmetry": "Au (∥ b)", "relative_intensity": 0, "raman_active": false, "kinetic_energy": "O 94%"}, {"frequency_cm-1": 337, "symmetry": "Bu (⊥ b)", "relative_intensity": 7, "raman_active": false, "kinetic_energy": "O 59%, Li 29%"}, {"frequency_cm-1": 337, "symmetry": "Au (∥ b)", "relative_intensity": 1, "raman_active": false, "kinetic_energy": "O 74%, Li 15%"}, {"frequency_cm-1": 337, "symmetry": "Ag", "relative_intensity": null, "raman_active": true, "kinetic_energy": "O 88%"}, {"frequency_cm-1": 345, "symmetry": "Bu (⊥ b)", "relative_intensity": 7, "raman_active": false, "kinetic_energy": "O 75%, Li 15%"}, {"frequency_cm-1": 359, "symmetry": "Bg", "relative_intensity": null, "raman_active": true, "kinetic_energy": "O 47%, Li 40%"}, {"frequency_cm-1": 359, "symmetry": "Au (∥ b)", "relative_intensity": 0, "raman_active": false, "kinetic_energy": "O 80%"}, {"frequency_cm-1": 385, "symmetry": "Ag", "relative_intensity": null, "raman_active": true, "kinetic_energy": "O 80%, P 20%"}, {"frequency_cm-1": 386, "symmetry": "Au (∥ b)", "relative_intensity": 0, "raman_active": false, "kinetic_energy": "O 84%"}, {"frequency_cm-1": 389, "symmetry": "Bu (⊥ b)", "relative_intensity": 4, "raman_active": false, "kinetic_energy": "Li 56%, O 41%"}, {"frequency_cm-1": 389, "symmetry": "Bg", "relative_intensity": null, "raman_active": true, "kinetic_energy": "O 57%, Li 39%"}, {"frequency_cm-1": 394, "symmetry": "Bu (⊥ b)", "relative_intensity": 9, "raman_active": false, "kinetic_energy": "O 63%, Li 23%"}, {"frequency_cm-1": 400, "symmetry": "Bg", "relative_intensity": null, "raman_active": true, "kinetic_energy": "O 68%, Li 20%"}, {"frequency_cm-1": 402, "symmetry": "Ag", "relative_intensity": null, "raman_active": true, "kinetic_energy": "O 85%"}, {"frequency_cm-1": 414, "symmetry": "Ag", "relative_intensity": null, "raman_active": true, "kinetic_energy": "O 69%, P 16%"}, {"frequency_cm-1": 427, "symmetry": "Bu (⊥ b)", "relative_intensity": 8, "raman_active": false, "kinetic_energy": "O 81%"}, {"frequency_cm-1": 433, "symmetry": "Au (∥ b)", "relative_intensity": 5, "raman_active": false, "kinetic_energy": "O 69%, P 29%"}, {"frequency_cm-1": 435, "symmetry": "Bg", "relative_intensity": null, "raman_active": true, "kinetic_energy": "O 94%"}, {"frequency_cm-1": 447, "symmetry": "Bg", "relative_intensity": null, "raman_active": true, "kinetic_energy": "O 49%, P 27%, Li 23%"}, {"frequency_cm-1": 451, "symmetry": "Ag", "relative_intensity": null, "raman_active": true, "kinetic_energy": "O 54%, Li 28%, P 18%"}, {"frequency_cm-1": 453, "symmetry": "Bu (⊥ b)", "relative_intensity": 5, "raman_active": false, "kinetic_energy": "O 55%, P 30%"}, {"frequency_cm-1": 464, "symmetry": "Au (∥ b)", "relative_intensity": 2, "raman_active": false, "kinetic_energy": "O 45%, Li 42%"}, {"frequency_cm-1": 472, "symmetry": "Au (∥ b)", "relative_intensity": 1, "raman_active": false, "kinetic_energy": "O 68%, P 30%"}, {"frequency_cm-1": 476, "symmetry": "Ag", "relative_intensity": null, "raman_active": true, "kinetic_energy": "O 58%, P 38%"}, {"frequency_cm-1": 499, "symmetry": "Bu (⊥ b)", "relative_intensity": 16, "raman_active": false, "kinetic_energy": "O 69%, P 28%"}, {"frequency_cm-1": 506, "symmetry": "Bg", "relative_intensity": null, "raman_active": true, "kinetic_energy": "O 60%, P 36%"}, {"frequency_cm-1": 507, "symmetry": "Bu (⊥ b)", "relative_intensity": 0, "raman_active": false, "kinetic_energy": "O 58%, P 34%"}, {"frequency_cm-1": 510, "symmetry": "Au (∥ b)", "relative_intensity": 43, "raman_active": false, "kinetic_energy": "O 56%, P 25%, Li 19%"}, {"frequency_cm-1": 525, "symmetry": "Bg", "relative_intensity": null, "raman_active": true, "kinetic_energy": "O 91%"}, {"frequency_cm-1": 526, "symmetry": "Ag", "relative_intensity": null, "raman_active": true, "kinetic_energy": "O 56%, P 24%, Li 19%"}, {"frequency_cm-1": 541, "symmetry": "Bu (⊥ b)", "relative_intensity": 5, "raman_active": false, "kinetic_energy": "O 87%"}, {"frequency_cm-1": 567, "symmetry": "Bg", "relative_intensity": null, "raman_active": true, "kinetic_energy": "O 64%, P 26%"}, {"frequency_cm-1": 574, "symmetry": "Au (∥ b)", "relative_intensity": 5, "raman_active": false, "kinetic_energy": "O 70%, P 29%"}, {"frequency_cm-1": 577, "symmetry": "Ag", "relative_intensity": null, "raman_active": true, "kinetic_energy": "O 71%, P 26%"}, {"frequency_cm-1": 590, "symmetry": "Ag", "relative_intensity": null, "raman_active": true, "kinetic_energy": "O 82%, P 16%"}, {"frequency_cm-1": 594, "symmetry": "Bu (⊥ b)", "relative_intensity": 0, "raman_active": false, "kinetic_energy": "O 67%, P 30%"}, {"frequency_cm-1": 596, "symmetry": "Au (∥ b)", "relative_intensity": 0, "raman_active": false, "kinetic_energy": "O 80%, P 17%"}, {"frequency_cm-1": 598, "symmetry": "Bg", "relative_intensity": null, "raman_active": true, "kinetic_energy": "O 68%, P 30%"}, {"frequency_cm-1": 680, "symmetry": "Au (∥ b)", "relative_intensity": 0, "raman_active": false, "kinetic_energy": "O 63%, P 37%"}, {"frequency_cm-1": 696, "symmetry": "Ag", "relative_intensity": null, "raman_active": true, "kinetic_energy": "O 64%, P 36%"}, {"frequency_cm-1": 720, "symmetry": "Bg", "relative_intensity": null, "raman_active": true, "kinetic_energy": "P 56%, O 44%"}, {"frequency_cm-1": 725, "symmetry": "Bu (⊥ b)", "relative_intensity": 4, "raman_active": false, "kinetic_energy": "P 53%, O 47%"}, {"frequency_cm-1": 753, "symmetry": "Bu (⊥ b)", "relative_intensity": 7, "raman_active": false, "kinetic_energy": "O 52%, P 47%"}, {"frequency_cm-1": 770, "symmetry": "Bg", "relative_intensity": null, "raman_active": true, "kinetic_energy": "O 57%, P 42%"}, {"frequency_cm-1": 797, "symmetry": "Ag", "relative_intensity": null, "raman_active": true, "kinetic_energy": "P 75%, O 25%", "motion": "stretches P–O"}, {"frequency_cm-1": 808, "symmetry": "Au (∥ b)", "relative_intensity": 2, "raman_active": false, "kinetic_energy": "P 72%, O 28%", "motion": "stretches P–O"}, {"frequency_cm-1": 918, "symmetry": "Ag", "relative_intensity": null, "raman_active": true, "kinetic_energy": "O 86%", "motion": "stretches P–O"}, {"frequency_cm-1": 918, "symmetry": "Au (∥ b)", "relative_intensity": 55, "raman_active": false, "kinetic_energy": "O 87%", "motion": "stretches P–O"}, {"frequency_cm-1": 1002, "symmetry": "Bu (⊥ b)", "relative_intensity": 10, "raman_active": false, "kinetic_energy": "O 78%, P 21%", "motion": "stretches P–O"}, {"frequency_cm-1": 1007, "symmetry": "Bg", "relative_intensity": null, "raman_active": true, "kinetic_energy": "O 79%, P 21%", "motion": "stretches P–O"}, {"frequency_cm-1": 1037, "symmetry": "Bu (⊥ b)", "relative_intensity": 100, "raman_active": false, "kinetic_energy": "O 77%, P 23%", "motion": "stretches P–O"}, {"frequency_cm-1": 1050, "symmetry": "Bg", "relative_intensity": null, "raman_active": true, "kinetic_energy": "O 72%, P 27%", "motion": "stretches P–O"}, {"frequency_cm-1": 1069, "symmetry": "Au (∥ b)", "relative_intensity": 3, "raman_active": false, "kinetic_energy": "O 94%", "motion": "stretches P–O"}, {"frequency_cm-1": 1070, "symmetry": "Ag", "relative_intensity": null, "raman_active": true, "kinetic_energy": "O 97%", "motion": "stretches P–O"}, {"frequency_cm-1": 1078, "symmetry": "Au (∥ b)", "relative_intensity": 18, "raman_active": false, "kinetic_energy": "O 76%, P 24%", "motion": "stretches P–O"}, {"frequency_cm-1": 1086, "symmetry": "Ag", "relative_intensity": null, "raman_active": true, "kinetic_energy": "O 72%, P 28%", "motion": "stretches P–O"}, {"frequency_cm-1": 1101, "symmetry": "Bg", "relative_intensity": null, "raman_active": true, "kinetic_energy": "O 78%, P 22%", "motion": "stretches P–O"}, {"frequency_cm-1": 1106, "symmetry": "Bu (⊥ b)", "relative_intensity": 4, "raman_active": false, "kinetic_energy": "O 77%, P 22%", "motion": "stretches P–O"}, {"frequency_cm-1": 1121, "symmetry": "Bu (⊥ b)", "relative_intensity": 13, "raman_active": false, "kinetic_energy": "O 79%, P 21%", "motion": "stretches P–O"}, {"frequency_cm-1": 1128, "symmetry": "Bg", "relative_intensity": null, "raman_active": true, "kinetic_energy": "O 77%, P 23%", "motion": "stretches P–O"}, {"frequency_cm-1": 1160, "symmetry": "Au (∥ b)", "relative_intensity": 0, "raman_active": false, "kinetic_energy": "O 71%, P 29%", "motion": "stretches P–O"}, {"frequency_cm-1": 1178, "symmetry": "Ag", "relative_intensity": null, "raman_active": true, "kinetic_energy": "O 69%, P 31%", "motion": "stretches P–O"}, {"frequency_cm-1": 1217, "symmetry": "Bg", "relative_intensity": null, "raman_active": true, "kinetic_energy": "O 56%, P 44%", "motion": "stretches P–O"}, {"frequency_cm-1": 1221, "symmetry": "Bu (⊥ b)", "relative_intensity": 7, "raman_active": false, "kinetic_energy": "O 56%, P 44%", "motion": "stretches P–O"}, {"frequency_cm-1": 1226, "symmetry": "Ag", "relative_intensity": null, "raman_active": true, "kinetic_energy": "O 57%, P 43%", "motion": "stretches P–O"}, {"frequency_cm-1": 1243, "symmetry": "Bu (⊥ b)", "relative_intensity": 85, "raman_active": false, "kinetic_energy": "O 53%, P 47%", "motion": "stretches P–O"}, {"frequency_cm-1": 1245, "symmetry": "Ag", "relative_intensity": null, "raman_active": true, "kinetic_energy": "O 55%, P 45%", "motion": "stretches P–O"}, {"frequency_cm-1": 1246, "symmetry": "Au (∥ b)", "relative_intensity": 22, "raman_active": false, "kinetic_energy": "O 55%, P 45%", "motion": "stretches P–O"}, {"frequency_cm-1": 1258, "symmetry": "Bg", "relative_intensity": null, "raman_active": true, "kinetic_energy": "O 54%, P 46%", "motion": "stretches P–O"}, {"frequency_cm-1": 1323, "symmetry": "Au (∥ b)", "relative_intensity": 0, "raman_active": false, "kinetic_energy": "O 56%, P 44%", "motion": "stretches P–O"}]}, "structure": {"cell": {"a": 16.26, "b": 7.025, "c": 9.581, "beta": 126.13}, "sites": [["Li", "4e", 0, 0.2065, 0.25], ["Y", "4e", 0, 0.7028, 0.25], ["P", "8f", 0.1372, 0.0531, 0.615], ["P", "8f", 0.1461, 0.3489, 0.1953], ["O", "8f", 0.0646, 0.0038, 0.4271], ["O", "8f", 0.0703, 0.4149, 0.2244], ["O", "8f", 0.1129, 0.2171, 0.683], ["O", "8f", 0.1279, 0.3833, 0.0261], ["O", "8f", 0.1567, 0.1245, 0.2338], ["O", "8f", 0.2449, 0.0792, 0.6477]], "relaxed_in": "r²SCAN", "starting_structure": "a calculated one from the Materials Project"}, "ground_state": {"method": "r²SCAN", "program": "dft", "energy_above_hull_meV_per_atom": 0, "magnetic_order": "none"}, "notes_on_the_results": {"notes": ["The second strongest line, at 1243 cm⁻¹, is 85% as strong as the strongest, so a small error could make them change places.", "The Born charges, as means over directions and each element's atoms, are 1.10 for Li, 4.02 for Y, 3.64 for P and −1.64 for O. A line's dipole needn't follow from the mean Born charges, since their principal values run from −3.41 to −0.89 for O."]}, "run_times": {"this_property": ["r²SCAN DFPT Γ-point phonons, permittivity and Born charges with their ground state (36 atoms, 24 k-points, further k-points of its own for the field's response): 2.4 min on 16 vCPUs (Intel Xeon)."]}}